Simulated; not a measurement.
{"material": "P6/mmm YGa₂(11-20) on Fm-3m PrH₂(110)", "family": "joints between two conductors", "design": {"substrate": "PrH2", "film": "YGa2", "fit": 1}, "method": "One abrupt interface between two stoichiometric slabs in vacuum, at 0 K, with the film strained to the substrate. Indices are on the axes of each space group's standard setting. Each crystal was relaxed beforehand in r²SCAN+rVV10 in VASP. The learned potential PET-MAD ranked its faces and endings, and with D3 chose the arrangement, and but for magnetic metals and some other magnets set the film's thinning and inner displacements and each slab's far face, which DFT holds as they are. r²SCAN+rVV10 in our DFT code (PAW, 480 eV, dipole correction) relaxed up to 6 Å on each side of the interface, and the same atoms of each slab alone, for up to three pairs of endings. The values are those of the pair with the highest work of separation less the cost of its two cuts, which is the potential's less what the bare slabs gain in DFT.", "check_against_measurements": {"summary": "The works were compared with published values for 30 pairs. The 6 pairs of solid elements, whose values rest on estimated surface energies, were 0.27 J/m² off (root mean square), but the 24 of a metal on a carbide, nitride or boride, mostly measured as liquid drops and then raised by 28% (the median by which the solid metals' calculated surface energies exceed their liquids' measured surface tensions), were 1.3 J/m² too high on average, and their differences hardly beat predicting none (1.15 against 1.26 J/m²). The work functions of 41 faces, nearly all of elements, were 0.31 eV off, and 0.11 eV too low on average. Works between other compounds, and the distance, are unchecked. About a fifth of the library was added after this comparison: most of its magnets, ordered alloys and semimetals, every crystal of over 24 atoms, and those with Pr, Nd or a noble gas.", "properties": {"work of separation": {"bar": "missed, with an error in a change of 1.18 J/m², against a bar of 0.45 and 1.44 for predicting no change", "least_change_taken_as_resolved": "1.45 J/m²"}, "contact potential": {"bar": "missed, with an error in a change of 0.41 eV, against a bar of 0.30 and 0.82 for predicting no change", "least_change_taken_as_resolved": "0.45 eV"}}}, "warnings": ["The 4f electrons of Pr are held in the core, as for a trivalent atom, by pslibrary's PAW files with an added f projector that was set by agreement with VASP.", "Nothing tests how far the two crystals would react in time, or whether this interface could be grown. Other faces, endings or oxygen contents can give very different values."], "substrate": {"formula": "PrH2", "space_group": "Fm-3m", "lattice_lengths_A": [5.542, 5.542, 5.542], "face": "(110)", "cells_in_the_ending": 1, "outer_planes_before_relaxing": "PrH₂, PrH₂ at 2.0 Å", "on_the_relaxed_bare_face": "each element's outermost atom lies at a depth of 0.0 Å for H and 0.2 Å for Pr", "bare_work_function_eV": 1.83}, "film": {"formula": "YGa2", "space_group": "P6/mmm", "lattice_lengths_A": [4.164, 4.164, 4.111], "face": "(11-20)", "cells_in_the_ending": 1, "outer_planes_before_relaxing": "YGa₂, YGa₂ at 2.1 Å", "on_the_relaxed_bare_face": "each element's outermost atom lies at a depth of 0.0 Å for Ga and 0.2 Å for Y", "note": "The lattice lengths are the unstrained crystal's, and the bare levels the strained film's.", "bare_work_function_eV": 4.4}, "fit": "3 cells of YGa₂(11-20) on 4 of PrH₂(110), with [0001] along [1-10], in 86.9 Å² and 126 atoms; the film is strained by +2.5% and −4.7% in the plane and +1.0% along its normal", "values": {"work_of_separation_J_per_m2": 1.31, "shortest_distance_across_A": 2.45, "contact_potential_eV": 2.57}, "standard_errors": {}, "definitions": {"work_of_separation_J_per_m2": "The energy to part the interface into two relaxed slabs, with the film still strained.", "shortest_distance_across_A": "The shortest distance between an atom of the substrate and one of the film.", "contact_potential_eV": "The film's work function less the substrate's, on the bare faces that join."}, "search": ["the learned potential PET-MAD, with D3's dispersion, relaxed 32 placings, and has a work of separation of 1.48 J/m² for this one", "PrH₂ ends, before relaxing and in one cell of its face, in PrH₂, PrH₂ at 2.0 Å", "YGa₂ ends, before relaxing and in one cell of its face, in YGa₂, YGa₂ at 2.1 Å", "the potential has no spin, and was given La in place of Pr"], "other_endings": [], "bonding": "shortest distance across 2.45 Å (Y–H, the film's atom first); contacts within 1.17 times their covalent radii and 0.7 Å of both atoms' shortest: Y–H 2.3 per nm² at 2.45–2.51 Å, Ga–Pr 5.8 per nm² at 2.98–3.41 Å, Y–Pr 2.3 per nm² at 3.72–3.74 Å", "structure": {"cell_A": [[3.918, 0.0, 0.0], [0.0, 22.166, 0.0], [0.0, 0.0, 38.4]], "symbols": "Pr H H Pr H H Pr H H Pr H H Pr H H Pr H H Pr H H Pr H H Pr H H Pr H H Pr H H Pr H H Pr H H Pr H H Pr H H Pr H H Pr H H Pr H H Pr H H Pr H H Pr H H Pr H H Pr H H Pr H H Y Ga Ga Y Ga Ga Y Ga Ga Y Ga Ga Y Ga Ga Y Ga Ga Y Ga Ga Y Ga Ga Y Ga Ga Y Ga Ga Y Ga Ga Y Ga Ga Y Ga Ga Y Ga Ga Y Ga Ga Y Ga Ga Y Ga Ga Y Ga Ga", "substrate_atoms": 72, "positions_from_the_learned_potential_A": [[1.96, 2.78, 7.52], [3.91, 4.1, 7.29], [3.92, 1.44, 7.28], [3.91, 0.0, 9.31], [1.95, 1.39, 9.35], [1.95, 4.15, 9.34], [1.96, 2.77, 11.36], [3.91, 4.19, 11.36], [3.91, 1.35, 11.36], [0.0, 0.01, 13.36], [1.95, 1.42, 13.4], [1.95, 4.11, 13.44], [1.95, 2.73, 15.48], [3.9, 4.16, 15.45], [3.91, 1.32, 15.48], [0.02, 21.98, 17.39], [1.98, 1.29, 17.8], [1.92, 4.28, 17.2], [1.96, 8.32, 7.52], [3.91, 9.64, 7.29], [3.92, 6.98, 7.28], [3.91, 5.54, 9.31], [1.95, 6.94, 9.35], [1.95, 9.69, 9.34], [1.96, 8.31, 11.36], [3.91, 9.73, 11.36], [3.91, 6.9, 11.36], [3.91, 5.54, 13.4], [1.95, 6.97, 13.44], [1.95, 9.67, 13.4], [1.95, 8.36, 15.49], [3.9, 9.77, 15.48], [3.9, 6.92, 15.45], [3.88, 5.55, 17.55], [1.92, 6.85, 17.26], [1.96, 9.7, 17.72], [1.96, 13.86, 7.52], [3.91, 15.18, 7.29], [3.92, 12.53, 7.28], [3.91, 11.08, 9.31], [1.95, 12.48, 9.35], [1.95, 15.24, 9.34], [1.96, 13.86, 11.36], [3.91, 15.27, 11.36], [3.91, 12.44, 11.36], [3.92, 11.08, 13.37], [1.95, 12.48, 13.35], [1.96, 15.24, 13.33], [1.97, 13.9, 15.33], [0.0, 15.29, 15.36], [0.0, 12.51, 15.34], [3.91, 11.23, 17.41], [1.95, 12.45, 17.15], [1.98, 15.37, 17.18], [1.96, 19.4, 7.52], [3.91, 20.73, 7.29], [3.92, 18.07, 7.28], [3.91, 16.63, 9.31], [1.95, 18.02, 9.35], [1.95, 20.78, 9.34], [1.96, 19.4, 11.36], [3.91, 20.81, 11.36], [3.91, 17.98, 11.36], [0.01, 16.62, 13.32], [1.96, 17.99, 13.3], [1.96, 20.79, 13.32], [1.97, 19.35, 15.29], [0.01, 20.73, 15.33], [0.01, 17.96, 15.35], [0.02, 16.64, 17.42], [1.98, 17.85, 17.06], [1.97, 20.77, 17.13], [2.03, 20.11, 30.84], [0.07, 0.34, 31.12], [0.08, 17.71, 31.12], [2.03, 16.42, 28.85], [0.06, 18.86, 28.82], [0.08, 21.38, 28.82], [2.03, 20.12, 26.7], [0.08, 0.41, 26.68], [0.08, 17.66, 26.68], [2.03, 16.42, 24.55], [0.06, 18.89, 24.57], [0.09, 21.35, 24.58], [2.03, 20.11, 22.44], [0.06, 0.41, 22.48], [0.07, 17.7, 22.44], [2.03, 1.66, 20.28], [0.05, 18.8, 20.06], [0.08, 21.4, 20.33], [2.03, 12.73, 30.84], [0.07, 15.12, 31.12], [0.08, 10.32, 31.12], [2.03, 9.03, 28.85], [0.06, 11.47, 28.82], [0.08, 13.99, 28.82], [2.03, 12.73, 26.7], [0.08, 15.19, 26.68], [0.08, 10.27, 26.68], [2.04, 9.04, 24.57], [0.07, 11.5, 24.58], [0.07, 13.95, 24.57], [2.04, 12.73, 22.44], [0.07, 15.13, 22.44], [0.08, 10.27, 22.47], [2.03, 16.4, 20.6], [0.1, 11.44, 20.35], [0.05, 14.04, 20.06], [2.03, 5.34, 30.84], [0.07, 7.73, 31.12], [0.08, 2.94, 31.12], [2.03, 1.64, 28.85], [0.06, 4.08, 28.82], [0.08, 6.6, 28.82], [2.03, 5.34, 26.7], [0.08, 7.8, 26.68], [0.08, 2.88, 26.68], [2.04, 1.65, 24.56], [0.07, 4.11, 24.56], [0.08, 6.57, 24.57], [2.04, 5.34, 22.45], [0.07, 7.82, 22.46], [0.09, 2.89, 22.43], [2.03, 9.01, 20.15], [0.09, 4.05, 20.24], [0.09, 6.66, 20.32]], "relaxed_positions_A": [[1.96, 2.78, 7.52], [3.91, 4.1, 7.29], [3.92, 1.44, 7.28], [3.91, 0.0, 9.31], [1.95, 1.39, 9.35], [1.95, 4.15, 9.34], [1.96, 2.77, 11.36], [3.91, 4.19, 11.36], [3.91, 1.35, 11.36], [0.0, 0.03, 13.33], [1.96, 1.42, 13.31], [1.96, 4.13, 13.36], [1.96, 2.78, 15.33], [3.92, 4.14, 15.33], [3.92, 1.39, 15.38], [0.02, 22.02, 17.16], [1.98, 1.33, 17.64], [1.96, 4.29, 17.05], [1.96, 8.32, 7.52], [3.91, 9.64, 7.29], [3.92, 6.98, 7.28], [3.91, 5.54, 9.31], [1.95, 6.94, 9.35], [1.95, 9.69, 9.34], [1.96, 8.31, 11.36], [3.91, 9.73, 11.36], [3.91, 6.9, 11.36], [3.92, 5.54, 13.34], [1.96, 6.94, 13.35], [1.96, 9.69, 13.32], [1.96, 8.3, 15.34], [3.92, 9.69, 15.37], [3.92, 6.92, 15.34], [3.91, 5.53, 17.36], [1.96, 6.83, 17.11], [1.98, 9.64, 17.58], [1.96, 13.86, 7.52], [3.91, 15.18, 7.29], [3.92, 12.53, 7.28], [3.91, 11.08, 9.31], [1.95, 12.48, 9.35], [1.95, 15.24, 9.34], [1.96, 13.86, 11.36], [3.91, 15.27, 11.36], [3.91, 12.44, 11.36], [3.92, 11.08, 13.35], [1.96, 12.5, 13.32], [1.96, 15.24, 13.29], [1.97, 13.91, 15.3], [0.01, 15.26, 15.3], [0.01, 12.55, 15.29], [3.93, 11.16, 17.19], [1.97, 12.4, 17.06], [1.98, 15.41, 17.22], [1.96, 19.4, 7.52], [3.91, 20.73, 7.29], [3.92, 18.07, 7.28], [3.91, 16.63, 9.31], [1.95, 18.02, 9.35], [1.95, 20.78, 9.34], [1.96, 19.4, 11.36], [3.91, 20.81, 11.36], [3.91, 17.98, 11.36], [0.0, 16.62, 13.3], [1.96, 17.98, 13.24], [1.96, 20.82, 13.25], [1.97, 19.38, 15.18], [0.01, 20.72, 15.22], [0.01, 18.04, 15.22], [0.02, 16.73, 17.17], [1.98, 17.96, 16.99], [1.98, 20.81, 17.01], [2.01, 20.09, 30.65], [0.05, 0.33, 30.93], [0.05, 17.69, 30.93], [2.01, 16.4, 28.66], [0.04, 18.84, 28.63], [0.05, 21.36, 28.63], [2.01, 20.1, 26.5], [0.05, 0.39, 26.49], [0.06, 17.64, 26.49], [2.01, 16.4, 24.39], [0.05, 18.87, 24.39], [0.05, 21.33, 24.39], [2.01, 20.08, 22.28], [0.05, 0.39, 22.26], [0.05, 17.65, 22.26], [2.0, 1.66, 20.06], [0.05, 18.77, 19.9], [0.05, 21.35, 20.11], [2.01, 12.71, 30.65], [0.05, 15.1, 30.93], [0.05, 10.3, 30.93], [2.01, 9.01, 28.66], [0.04, 11.45, 28.63], [0.05, 13.97, 28.63], [2.01, 12.71, 26.5], [0.05, 15.17, 26.49], [0.06, 10.25, 26.49], [2.01, 9.02, 24.39], [0.05, 11.48, 24.4], [0.05, 13.93, 24.4], [2.01, 12.72, 22.29], [0.05, 15.14, 22.28], [0.05, 10.25, 22.28], [2.01, 16.34, 20.32], [0.05, 11.43, 20.16], [0.04, 13.99, 19.92], [2.01, 5.32, 30.65], [0.05, 7.71, 30.93], [0.05, 2.92, 30.93], [2.01, 1.62, 28.66], [0.04, 4.06, 28.63], [0.05, 6.58, 28.63], [2.01, 5.32, 26.5], [0.05, 7.78, 26.49], [0.06, 2.86, 26.49], [2.01, 1.63, 24.37], [0.05, 4.09, 24.38], [0.06, 6.55, 24.39], [2.01, 5.33, 22.29], [0.05, 7.79, 22.27], [0.05, 2.87, 22.24], [2.0, 9.0, 20.01], [0.05, 4.05, 20.08], [0.05, 6.63, 20.15]], "largest_force_eV_per_A": 0.029}, "run_times": ["structure search with the learned potential PET-MAD and D3 (126 atoms): 150 s on 16 vCPUs (AMD EPYC).", "r²SCAN+rVV10 relaxation of a slab in our DFT code, 3 runs (54 to 126 atoms): 53 to 458 s each on 16 vCPUs (AMD EPYC, Intel Xeon).", "r²SCAN+rVV10 single point of a slab in our DFT code, 3 runs (54 to 126 atoms): 25 to 176 s each on 16 vCPUs (AMD EPYC, Intel Xeon)."]}